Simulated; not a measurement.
{"formula": "Na3BP2", "space_group": "P2_1/c", "property": "point defect", "of": {"defect": "O on P's site", "site": ["P", "4e", 0.002, 0.7241, 0.3644]}, "method": {"name": "HSE06 supercell at one k-point, with the atoms held where r²SCAN left them after a search in PBEsol, and corrected for its size", "program": "VASP 6.6.1, with our DFT code for the band gap and the permittivities, and pydefect 0.10.1 for the correction"}, "notes": ["Charges from +1 to −1 were calculated, in a supercell of 72 atoms whose images lie 11.6 Å apart. There, at one mean-value k-point, away from Γ, VASP relaxed eleven defect structures with PBEsol, and then, with r²SCAN, the best at each charge that the defect held. A relaxation stops, often at its first step in the second functional, once it is predicted to gain under 4 meV more in the first or 8 meV in the second, and that gain is counted. One that runs out of steps may have up to 50 meV left. The size correction (after Kumagai and Oba) uses a static permittivity of 7.0 to 12.3 by axis. Of two sites it is on the one that is lowest at a charge of +1, by 0.04 eV in PBEsol. Its other charges were started only there, and on another site its levels may differ.", "Only the nearest neighbours are listed, so longer bonds may be left out.", "The remaining notes are on the crystal's structure and ground state.", "The gap in r²SCAN is typically 20 to 30% too narrow, by our tests."], "caution": "Some of these results are doubtful; see the notes after them.", "values": {"host_band_gap_eV": 2.61, "stable_charges": null, "transition_levels": [{"charges": "+1/-1", "above_valence_band_eV": null, "below_conduction_band_eV": null}]}, "structure": {"cell": {"a": 6.97, "b": 9.227, "c": 9.112, "beta": 110.91}, "sites": [["Na", "4e", 0.2226, 0.0258, 0.3898], ["Na", "4e", 0.2417, 0.0676, 0.9761], ["Na", "4e", 0.2628, 0.7144, 0.1823], ["B", "4e", 0.226, 0.1715, 0.6821], ["P", "4e", 0.002, 0.7241, 0.3644], ["P", "4e", 0.4475, 0.0605, 0.732]], "relaxed_in": "r²SCAN", "starting_structure": "a measured one from the Crystallography Open Database"}, "ground_state": {"method": "r²SCAN", "program": "our DFT code", "energy_above_hull_meV_per_atom": 6, "magnetic_order": "none"}, "notes_on_the_results": {"notes": ["VASP then ran HSE06 on four of the defect's structures and on the perfect cell, with the atoms held. Those are the states that were stable in r²SCAN or might become so, and the hybrid hasn't tested any other charge. The valence-band top is the perfect cell's highest level, moved by r²SCAN's step from its k-point to the true top, and the gap of 2.6 eV is HSE06's by our DFT code.", "As the Fermi level rises through the gap, the defect's charge seems to go from +1 to −1. (+1/−1) isn't settled: at a charge of 0, the study in r²SCAN, with self-interaction taken out, traps its electron, and the hybrid binds it less than that study does, and by under 0.6 eV if at all, on a structure from that study. Whatever that state's energy, the charges +1 and −1 cross 2.13 eV above the valence-band top and 0.48 eV below the conduction-band bottom, so the donor level is at least that deep. The charge of −1 may not be stable at all, since the state at a charge of 0 may lie lower.", "Counting from the valence-band top, the study from r²SCAN's energies, in the same gap, has (+1/0) at 1.64 eV; (0/−1) unsettled at 2.53 eV. That study's energy at a charge of 0 isn't plain r²SCAN's, whose self-interaction tends to spread a carrier. The trapped electron's energy is taken from its orbital, as calculated in the same structure without that carrier. Not all of that study's levels are settled.", "At a charge of +1, it has 1 B at 1.28 Å, where P had 1 B at 1.78 Å, and one Na atom has moved 0.8 Å away from the defect's site. At a charge of −1, it has 1 B at 1.35 Å, where P had 1 B at 1.78 Å, and lies 0.7 Å off the site, and one B atom has moved 1.1 Å towards the defect's site.", "With self-interaction taken out, the study in r²SCAN traps an electron 0.97 eV from the conduction-band bottom, at a charge of 0. Methods can differ by half an eV or more on such a carrier, even on one structure.", "These further numbers aren't settled. A state at a charge of 0 isn't counted, since a carrier is bound less than in r²SCAN with its self-interaction taken out. If it is counted, then by HSE06's own states, at +1, 0 and −1, the metastable (+1/0) lies 0.45 eV below the conduction-band bottom.", "HSE06 often makes so wide a gap too narrow, by a few tenths of an eV or, in the widest, by over 2 eV, so levels may lie further from one edge or both than is given, and one just inside the true gap may be missed.", "The remaining notes are on the crystal's structure and ground state.", "An estimate puts this formula's other structure higher. It rests on a stored DFT result in our DFT code's r²SCAN+rVV10, shifted by a fit to the scale of our DFT code's r²SCAN. Only the shift depends on a structure that a learned potential relaxed."], "on_the_method": {"known_error": "Twenty donors' levels were 0.13 eV from measured ones on average, but the eight deeper than 0.1 eV were 0.3 off and the worst 1.2."}}, "run_times": {"this_property": ["Our DFT code, r²SCAN single point (24 atoms, 20 k-points): 23 s on 4 vCPUs (AMD EPYC 7R43).", "Our DFT code, HSE06 single point with band energies (24 atoms, 20 k-points, bands at 4 k-points): 3.0 min on 32 vCPUs (Intel Xeon).", "Our DFT code, r²SCAN single point with band energies (24 atoms, 40 k-points, bands at 4 k-points): 9 s on 16 vCPUs (AMD EPYC).", "Our DFT code, r²SCAN DFPT Γ-point phonons, permittivity and Born charges with their ground state (24 atoms, 24 k-points, further k-points of its own for the field's response): 60 s on 16 vCPUs (AMD EPYC).", "pydefect, finite-size charge corrections, 15 runs: 2 to 4 s each on 4 vCPUs (AMD EPYC), summing to 35 s.", "Its runs, timed or not, include those on the perfect crystal, and the semilocal search for the defect's structures."]}}